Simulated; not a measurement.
{"series": "Core levels after adsorption of SiH2I2 on hydroxylated amorphous oxides", "what_changes": "the oxide", "about": "These values are gathered from the members' own records, and the series may have further members that aren't given here. A pair of members is compared in the methods that have both. The methods disagree on it if two put it in opposite orders, each by more than any stated margin, and it's otherwise too close to tell if one is within that margin. Signs are counted likewise. A percentage is null where the mean size is within the margin. Agreement between methods doesn't show that they're right.", "quantities": [{"quantity": "Si 2p3/2 binding energy from the clean face's vacuum level, in eV", "methods_and_checks": ["Plane-wave PAW DFT in VASP 6.6.1, as the difference of total energies with and without a core hole, corrected on a surface for the hole's periodic images. Each functional takes the same structure, which r²SCAN+rVV10 in our DFT code relaxed, mostly from a learned potential's proposal. Each element's binding energies are tied to one measured line, so the functionals' agreement on their size shows little, and it's their changes between members that test them. The runs have a frozen core, and on our test molecules r²SCAN's 2p shifts of Al, Si, P and S were on average 6 to 7% larger than all-electron PySCF's, by up to 0.6 eV, and some metals' were off by as large a share or more. A small shift whose initial- and final-state parts nearly cancel can be off by a larger one. A member with unlike atoms of an element gives the sort that its note names. Unless the quantity names an element, that atom can be of another element from one member to the next, as the one that binds comes first. Outside metals each face has its own zero, its vacuum level, so a change of binding energy between faces includes that of their potentials, and spectra wouldn't show it as it stands. Members can differ in their site and coverage, and their own records have the known errors."], "members": [{"member": "amorphous Al₂O₃ with 7.2 OH per nm²", "note": "2p3/2 of Si in SiH2I2, bonded to 2 H and I, and to O of the surface; its own record has a doubt; its sort is unchecked against measurements", "r²SCAN": 107.18, "HSE06": 107.26, "PBEsol": 107.02}, {"member": "amorphous InGaZnO₄ with 6.9 OH per nm²", "note": "2p3/2 of Si in SiH2I2, bonded to 2 H and 2 I, and to O of the surface; its own record has a doubt; its sort is unchecked against measurements", "r²SCAN": 107.01, "HSE06": 107.16, "PBEsol": 106.84}], "agreement": {"margin": 0.1, "all methods": {"on_each_member's_sign": {"agree": 2, "disagree": 0}, "on_each_pair's_order": {"agree": 0, "disagree": 0, "too_close_to_tell": 1}}, "HSE06 against r²SCAN": {"on_each_member's_sign": {"agree": 2, "disagree": 0}, "on_each_pair's_order": {"agree": 0, "disagree": 0, "too_close_to_tell": 1}, "mean_difference": 0.115, "mean_absolute_difference_as_percent_of_the_mean_size": 0.1, "mean_absolute_difference_in_changes_between_members_as_percent_of_their_mean_size": 41.2}, "PBEsol against r²SCAN": {"on_each_member's_sign": {"agree": 2, "disagree": 0}, "on_each_pair's_order": {"agree": 1, "disagree": 0}, "mean_difference": -0.165, "mean_absolute_difference_as_percent_of_the_mean_size": 0.2, "mean_absolute_difference_in_changes_between_members_as_percent_of_their_mean_size": 5.9}}}, {"quantity": "shift from free SiH2I2's Si bonded to 2 H and 2 I, in eV", "methods_and_checks": ["Plane-wave PAW DFT in VASP 6.6.1, as the difference of total energies with and without a core hole, corrected on a surface for the hole's periodic images. Each functional takes the same structure, which r²SCAN+rVV10 in our DFT code relaxed, mostly from a learned potential's proposal. Each element's binding energies are tied to one measured line, so the functionals' agreement on their size shows little, and it's their changes between members that test them. The runs have a frozen core, and on our test molecules r²SCAN's 2p shifts of Al, Si, P and S were on average 6 to 7% larger than all-electron PySCF's, by up to 0.6 eV, and some metals' were off by as large a share or more. A small shift whose initial- and final-state parts nearly cancel can be off by a larger one. A member with unlike atoms of an element gives the sort that its note names. Unless the quantity names an element, that atom can be of another element from one member to the next, as the one that binds comes first. Outside metals each face has its own zero, its vacuum level, so a change of binding energy between faces includes that of their potentials, and spectra wouldn't show it as it stands. Members can differ in their site and coverage, and their own records have the known errors."], "members": [{"member": "amorphous Al₂O₃ with 7.2 OH per nm²", "note": "2p3/2 of Si in SiH2I2, bonded to 2 H and I, and to O of the surface; counted from free SiH2I2's Si bonded to 2 H and 2 I; its own record has a doubt; its sort is unchecked against measurements", "r²SCAN": -0.85, "HSE06": -0.81, "PBEsol": -0.94}, {"member": "amorphous InGaZnO₄ with 6.9 OH per nm²", "note": "2p3/2 of Si in SiH2I2, bonded to 2 H and 2 I, and to O of the surface; counted from free SiH2I2's Si bonded to 2 H and 2 I; its own record has a doubt; its sort is unchecked against measurements", "r²SCAN": -1.01, "HSE06": -0.92, "PBEsol": -1.13}], "agreement": {"margin": 0.1, "all methods": {"on_each_member's_sign": {"agree": 2, "disagree": 0}, "on_each_pair's_order": {"agree": 1, "disagree": 0}}, "HSE06 against r²SCAN": {"on_each_member's_sign": {"agree": 2, "disagree": 0}, "on_each_pair's_order": {"agree": 1, "disagree": 0}, "mean_difference": 0.065, "mean_absolute_difference_as_percent_of_the_mean_size": 7.0, "mean_absolute_difference_in_changes_between_members_as_percent_of_their_mean_size": 31.3}, "PBEsol against r²SCAN": {"on_each_member's_sign": {"agree": 2, "disagree": 0}, "on_each_pair's_order": {"agree": 1, "disagree": 0}, "mean_difference": -0.105, "mean_absolute_difference_as_percent_of_the_mean_size": 11.3, "mean_absolute_difference_in_changes_between_members_as_percent_of_their_mean_size": 18.7}}}, {"quantity": "I 3d5/2 binding energy from the clean face's vacuum level, in eV", "methods_and_checks": ["Plane-wave PAW DFT in VASP 6.6.1, as the difference of total energies with and without a core hole, corrected on a surface for the hole's periodic images. Each functional takes the same structure, which r²SCAN+rVV10 in our DFT code relaxed, mostly from a learned potential's proposal. Each element's binding energies are tied to one measured line, so the functionals' agreement on their size shows little, and it's their changes between members that test them. The runs have a frozen core, and on our test molecules r²SCAN's 2p shifts of Al, Si, P and S were on average 6 to 7% larger than all-electron PySCF's, by up to 0.6 eV, and some metals' were off by as large a share or more. A small shift whose initial- and final-state parts nearly cancel can be off by a larger one. A member with unlike atoms of an element gives the sort that its note names. Unless the quantity names an element, that atom can be of another element from one member to the next, as the one that binds comes first. Outside metals each face has its own zero, its vacuum level, so a change of binding energy between faces includes that of their potentials, and spectra wouldn't show it as it stands. Members can differ in their site and coverage, and their own records have the known errors."], "members": [{"member": "amorphous Al₂O₃ with 7.2 OH per nm²", "note": "3d5/2 of I in SiH2I2, bonded to Si; its own record has a doubt; its sort is unchecked against measurements", "r²SCAN": 625.45, "HSE06": 625.47, "PBEsol": 625.43}, {"member": "amorphous InGaZnO₄ with 6.9 OH per nm²", "note": "3d5/2 of I in SiH2I2, bonded to Si; the mean of 1 at 624.12 and 1 at 625.41 in r²SCAN; its own record has a doubt; its sort is unchecked against measurements", "r²SCAN": 624.77, "HSE06": 624.81, "PBEsol": 624.74}], "agreement": {"margin": 0.1, "all methods": {"on_each_member's_sign": {"agree": 2, "disagree": 0}, "on_each_pair's_order": {"agree": 1, "disagree": 0}}, "HSE06 against r²SCAN": {"on_each_member's_sign": {"agree": 2, "disagree": 0}, "on_each_pair's_order": {"agree": 1, "disagree": 0}, "mean_difference": 0.03, "mean_absolute_difference_as_percent_of_the_mean_size": 0.0, "mean_absolute_difference_in_changes_between_members_as_percent_of_their_mean_size": 2.9}, "PBEsol against r²SCAN": {"on_each_member's_sign": {"agree": 2, "disagree": 0}, "on_each_pair's_order": {"agree": 1, "disagree": 0}, "mean_difference": -0.025, "mean_absolute_difference_as_percent_of_the_mean_size": 0.0, "mean_absolute_difference_in_changes_between_members_as_percent_of_their_mean_size": 1.5}}}, {"quantity": "shift from free SiH2I2's I bonded to Si, in eV", "methods_and_checks": ["Plane-wave PAW DFT in VASP 6.6.1, as the difference of total energies with and without a core hole, corrected on a surface for the hole's periodic images. Each functional takes the same structure, which r²SCAN+rVV10 in our DFT code relaxed, mostly from a learned potential's proposal. Each element's binding energies are tied to one measured line, so the functionals' agreement on their size shows little, and it's their changes between members that test them. The runs have a frozen core, and on our test molecules r²SCAN's 2p shifts of Al, Si, P and S were on average 6 to 7% larger than all-electron PySCF's, by up to 0.6 eV, and some metals' were off by as large a share or more. A small shift whose initial- and final-state parts nearly cancel can be off by a larger one. A member with unlike atoms of an element gives the sort that its note names. Unless the quantity names an element, that atom can be of another element from one member to the next, as the one that binds comes first. Outside metals each face has its own zero, its vacuum level, so a change of binding energy between faces includes that of their potentials, and spectra wouldn't show it as it stands. Members can differ in their site and coverage, and their own records have the known errors."], "members": [{"member": "amorphous Al₂O₃ with 7.2 OH per nm²", "note": "3d5/2 of I in SiH2I2, bonded to Si; counted from free SiH2I2's I bonded to Si; its own record has a doubt; its sort is unchecked against measurements", "r²SCAN": -1.18, "HSE06": -1.18, "PBEsol": -1.22}, {"member": "amorphous InGaZnO₄ with 6.9 OH per nm²", "note": "3d5/2 of I in SiH2I2, bonded to Si; the mean of 1 at -2.51 and 1 at -1.23 in r²SCAN; counted from free SiH2I2's I bonded to Si; its own record has a doubt; its sort is unchecked against measurements", "r²SCAN": -1.87, "HSE06": -1.83, "PBEsol": -1.91}], "agreement": {"margin": 0.1, "all methods": {"on_each_member's_sign": {"agree": 2, "disagree": 0}, "on_each_pair's_order": {"agree": 1, "disagree": 0}}, "HSE06 against r²SCAN": {"on_each_member's_sign": {"agree": 2, "disagree": 0}, "on_each_pair's_order": {"agree": 1, "disagree": 0}, "mean_difference": 0.02, "mean_absolute_difference_as_percent_of_the_mean_size": 1.3, "mean_absolute_difference_in_changes_between_members_as_percent_of_their_mean_size": 5.8}, "PBEsol against r²SCAN": {"on_each_member's_sign": {"agree": 2, "disagree": 0}, "on_each_pair's_order": {"agree": 1, "disagree": 0}, "mean_difference": -0.04, "mean_absolute_difference_as_percent_of_the_mean_size": 2.6, "mean_absolute_difference_in_changes_between_members_as_percent_of_their_mean_size": 0.0}}}, {"quantity": "shift from the substrate's own line, of a surface atom that the species has changed, in eV", "methods_and_checks": ["Plane-wave PAW DFT in VASP 6.6.1, as the difference of total energies with and without a core hole, corrected on a surface for the hole's periodic images. Each functional takes the same structure, which r²SCAN+rVV10 in our DFT code relaxed, mostly from a learned potential's proposal. Each element's binding energies are tied to one measured line, so the functionals' agreement on their size shows little, and it's their changes between members that test them. The runs have a frozen core, and on our test molecules r²SCAN's 2p shifts of Al, Si, P and S were on average 6 to 7% larger than all-electron PySCF's, by up to 0.6 eV, and some metals' were off by as large a share or more. A small shift whose initial- and final-state parts nearly cancel can be off by a larger one. A member with unlike atoms of an element gives the sort that its note names. Unless the quantity names an element, that atom can be of another element from one member to the next, as the one that binds comes first. Outside metals each face has its own zero, its vacuum level, so a change of binding energy between faces includes that of their potentials, and spectra wouldn't show it as it stands. Members can differ in their site and coverage, and their own records have the known errors."], "members": [{"member": "amorphous Al₂O₃ with 7.2 OH per nm²", "note": "1s of surface O bonded to H and Al, and to Si of the species; its own record has a doubt; its sort is unchecked against measurements", "r²SCAN": 2.8, "HSE06": 2.8, "PBEsol": 2.69}, {"member": "amorphous InGaZnO₄ with 6.9 OH per nm²", "note": "1s of surface O bonded to H and Ga, and to Si of the species; its own record has a doubt; its sort is unchecked against measurements", "r²SCAN": 3.92, "HSE06": 3.95, "PBEsol": 3.72}], "agreement": {"margin": 0.1, "all methods": {"on_each_member's_sign": {"agree": 2, "disagree": 0}, "on_each_pair's_order": {"agree": 1, "disagree": 0}}, "HSE06 against r²SCAN": {"on_each_member's_sign": {"agree": 2, "disagree": 0}, "on_each_pair's_order": {"agree": 1, "disagree": 0}, "mean_difference": 0.015, "mean_absolute_difference_as_percent_of_the_mean_size": 0.4, "mean_absolute_difference_in_changes_between_members_as_percent_of_their_mean_size": 2.7}, "PBEsol against r²SCAN": {"on_each_member's_sign": {"agree": 2, "disagree": 0}, "on_each_pair's_order": {"agree": 1, "disagree": 0}, "mean_difference": -0.155, "mean_absolute_difference_as_percent_of_the_mean_size": 4.6, "mean_absolute_difference_in_changes_between_members_as_percent_of_their_mean_size": 8.0}}}]}